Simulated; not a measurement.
{"formula": "K2Y2US6", "space_group": "C2/m", "property": "refractive index and optical absorption", "method": {"name": "r²SCAN+rVV10 by independent particles, moved to HSE06's gap, without excitons, local fields, phonons or spin–orbit coupling", "program": "dft", "known_error": "We have no test on magnets, and in our tests on 54 other crystals with direct gaps over 1.2 eV, it missed the refractive index measured below the gap by 3% on average."}, "notes": ["Spin–orbit coupling, which is left out, splits a partly filled f shell, and may change the gap and this spectrum markedly.", "The onsets share the error of HSE06's gap. We have no test on such magnets, and in our tests on four magnetic dioxides of actinides HSE06 missed the measured gap by 0.3 eV on average.", "The remaining notes are on the crystal's structure and ground state.", "A partly filled 5f shell has several states in r²SCAN, and a calculation can end in one that is up to 0.1 eV per atom above the lowest, with another gap and another ranking of the magnetic orders.", "The ground state's moments on uranium are the spins alone, without the orbital moments that spin–orbit coupling brings. The real moments on uranium, and their order, may be quite different, or they may vanish.", "r²SCAN puts the filled 5f levels of uranium too high and the empty ones too low, so the real gap may be much wider than r²SCAN's.", "With spin–orbit coupling a gap in r²SCAN+rVV10 is usually too narrow, so it needn't be nearer the real one than the gap without.", "r²SCAN+rVV10 can choose the wrong magnetic order, or give one to a crystal that really has none."], "caution": "Some of these results are doubtful; see the notes after them.", "values": {"refractive_index_at_long_wavelengths": 2.06, "electronic_permittivity": 4.25, "refractive_index_at_589_nm": 2.13, "refractive_index_at_589_nm_by_polarisation": {"perpendicular to the ab plane": 2.01, "at 5° from a": 2.19, "at 5° from b": 2.19}, "birefringence_at_long_wavelengths": 0.151, "birefringence_at_589_nm": 0.183, "abbe_number": 18, "onset_of_direct_absorption_at_1_per_μm_eV": 2.8, "onset_above_band_gap_eV": 0.05, "onset_of_direct_absorption_at_10_per_μm_eV": 4.54, "direct_absorption_at_589_nm_per_μm": 0, "efficiency_of_an_ideal_solar_cell_0.5_μm_thick_by_direct_absorption_percent": 3.7}, "structure": {"cell": {"a": 6.938, "b": 12.041, "c": 7.728, "beta": 107.61}, "sites": [["K", "4g", 0, 0.1683, 0], ["Y", "4h", 0, 0.3336, 0.5], ["U", "2c", 0, 0, 0.5], ["S", "4i", 0.2612, 0, 0.3013], ["S", "8j", 0.2308, 0.1663, 0.699]], "relaxed_in": "r²SCAN+rVV10", "starting_structure": "a calculated one from the Alexandria database"}, "ground_state": {"method": "r²SCAN+rVV10", "program": "dft", "energy_above_hull_meV_per_atom": 20, "magnetic_order": "antiferromagnetic", "kind_of_order_is_decided_in_this_method": false}, "notes_on_the_results": {"notes": ["Every transition is moved up by 1.79 eV, which makes the least direct gap 2.76 eV, as in HSE06. That is also its band gap, to within 0.02 eV.", "The transition across r²SCAN+rVV10's least direct gap is forbidden or nearly so: its Kane energy 2|p|²/m is under 0.01 eV. No transition at that point up to 3.0 eV higher has a mean Kane energy of 1 eV.", "Some polarisation reaches 1 per μm at 2.77 eV, but from 3.22 to 3.41 eV none does, and only at 3.48 eV do they all. The first polarisation lies at 8° from a and the last at 23° from c, 82° apart. In between, the strongest absorption falls back to 0.03 per μm, at 3.37 eV.", "Up to 10 eV, the mean ε₂, smoothed by 0.1 eV, has peaks of 0.69 at 3.7 eV, 5.5 at 5.6 eV and 6.8 at 9.0 eV.", "Sunlight (AM1.5G) offers 3.6 mA/cm² above the band gap of 2.75 eV, of which a film 500 nm thick on a mirror, with no reflection at its front, absorbs 1.7. With only the radiative loss of a perfect absorber with that gap, a film's efficiency would be 3.7%. That is as uncertain as the absorption near the edge.", "The shift exceeds the gap that it corrects, so the strength of the absorption near the edge is uncertain. Where that absorption is strong, the index is uncertain too, even at long wavelengths. In a magnet one shift for all transitions is crude, and those within an ion's own shell, which colour many such crystals, are missing. Its magnetic order, with its orbitals, has less symmetry than the given structure, and so adds to any difference between polarisations. Domains, or warmth, would average that part out. With uranium, spin–orbit coupling could lower the edge by anything from almost nothing to about 1.2 eV, and no value from this spectrum is corrected for that. If p, d or f levels of uranium form a band edge, spin–orbit coupling mixes them, which can brighten a weak or forbidden transition, though not one that parity forbids, and can shrink the spread between polarisations. r²SCAN+rVV10 misplaces the f levels of uranium, so the transitions from or to them are unreliable.", "A weaker band lies below the main absorption, and the onset at 1 per μm may be either's.", "The remaining notes are on the crystal's structure and ground state.", "The magnetic order is undecided, since the lowest states are too close to rank with confidence.", "The gap depends on the order: in r²SCAN+rVV10 and on the same k-points, another state, with a net moment of 2.0 μB per formula unit, has a gap that is 0.12 eV narrower.", "In its magnetic order, a distortion strains the crystal by up to 0.3%, which is averaged out in the structure that is given."]}, "run_times": {"this_property": ["HSE06 single point with band energies, with its SCF unconverged (22 atoms, 18 k-points, bands at 7 k-points, spin-polarised): 1.7 min on 32 vCPUs (Intel Xeon).", "HSE06 single point with band energies, 2 runs (22 atoms, 18 k-points, bands at 7 k-points, spin-polarised): 17 to 31 min each on 32 vCPUs.", "PBEsol+U single point, with its SCF unconverged (22 atoms, 6 k-points, spin-polarised): 3.1 min on 4 vCPUs (Intel Xeon).", "PBEsol+U single point, 2 runs (22 atoms, 6 k-points, spin-polarised): 38 s to 6.4 min each on 4 vCPUs (Intel Xeon).", "PBEsol+U search for the lowest filling of the orbitals (22 atoms, 6 k-points, spin-polarised, light settings): 7.9 min on 4 vCPUs (Intel Xeon).", "r²SCAN+rVV10 single point with independent-particle optics, with its SCF unconverged, 2 runs (22 atoms, 80 k-points, spin-polarised): 4.3 min (153 empty bands) and 9.1 min (1 k-point for the optics, 78 empty bands) on 16 vCPUs.", "r²SCAN+rVV10 single point with independent-particle optics, 2 runs (22 atoms, 80 k-points, spin-polarised): 9.8 min (1 k-point for the optics, 78 empty bands) and 36 min (153 empty bands, k·p interpolation between the k-points) on 32 vCPUs (Intel Xeon).", "Together these used 56 vCPU-hours."]}}